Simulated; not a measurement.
{"material": "amorphous SiO₂/largely crystalline HfO₂ with an oxide layer of 75% In and 25% V", "family": "dipole layers between amorphous silica and largely crystalline hafnia", "design": {"dopant": "In", "codopant": "V", "share": 25}, "added_cations_1e14_per_cm2": {"In": 5.44, "V": 1.81}, "method": "Learned potentials made this structure. NEP89 quenched the two films, and PET-MAD relaxed them, and then, with every mass set to 25 u, melted the middle of the stack at 5000 K, held it at 3200 K for 4.5 ps, cooled it to 1400 K in 9 ps and then to 100 K, and relaxed it. r²SCAN at 500 eV (PAW, Γ point, dipole correction) then relaxed it for up to 12 steps, towards 0.12 eV/Å. Atoms tagged 0 stayed where the potentials put them, and those tagged 2 moved as one body. The undoped stacks' and crystalline oxides' values were calculated beforehand in the DFT code, with the same PAW files. A threshold shift is the vacuum step of a blank, which is the same stack with a layer of HfO₂, less this stack's.", "check_against_measurements": "This method missed its check: for six elements, differences between mean shifts were 0.32 V off, where 0.25 was allowed and predicting no change gives 0.44. That supports a large change's direction, and not its size. The other quantities are unchecked. No measured shift was compared for In. No measured shift was compared for V.", "limits": "There is no silicon channel, gate metal or fixed charge, and the layer was put at the interface by hand. The potentials have no explicit long-range electrostatics. PET-MAD's energies favour large dipoles more than r²SCAN's do, so it probably exaggerates differences between layers. The slab's free faces can set its gap. The melt's height is fixed by an assumed volume for each oxide, which the added thickness mostly repeats.", "note": "This is one small glass. Its step scatters from glass to glass by 0.6 to 1.2 V, depending on the layer, so only the mean of many is a prediction. A state's shares are as the DFT code divides it among the atoms, and another division would give other shares.", "zero_of_the_shifts": "The blank only adds HfO₂ to HfO₂, which should shift nothing, yet its vacuum step lies 0.26 ± 0.05 V from that of the stack with no layer, for an unknown cause. So the zero of these shifts is unsure by about that much, and those from the blank were mostly more negative than the measured ones. This layer's mean shift is negative from the blank and positive from the stack with no layer, so the calculation doesn't show which way it moves a threshold.", "threshold_shift_of_all_cells_V": {"mean": -0.093, "standard_error": 0.066, "cells": 123, "mean_from_the_stack_with_no_layer": 0.174}, "r2SCAN": {"vacuum_step_hafnia_less_silica_eV": -1.026, "slab_gap_eV": 2.243, "highest_filled_state_shares": {"O": 0.94, "Si": 0.0, "Hf": 0.0, "In": 0.05, "V": 0.0}, "lowest_empty_state_shares": {"O": 0.27, "Si": 0.0, "Hf": 0.03, "In": 0.04, "V": 0.67}, "threshold_shift_V": 0.572, "largest_force_left_eV_per_angstrom": 0.113, "dopants": {"In": {"effective_coordination_number": 4.78, "oxygen_bond_angstrom": 2.133, "share_of_its_oxygens_on_Si": 0.52, "share_of_its_oxygens_on_Hf": 0.43}, "V": {"effective_coordination_number": 3.71, "oxygen_bond_angstrom": 1.721, "share_of_its_oxygens_on_Si": 0.0, "share_of_its_oxygens_on_Hf": 0.62}}, "Si_O_Si_bridges": 42, "oxygens_on_one_Si": 12, "O_O_bonds": 0}, "structure_from_the_learned_potentials": {"cell_angstrom": [10.5, 10.5, 30.0], "elements": "O O Si Si Si O O O Si O O Si O O Si O Si O Si Si O O O O O Si O Si O O O O Si O Si Si O O Si O O O O Si O O O O O O Si O O Si O O O O O O Si O Si O Si Si O O O Si Si O O O O O O O Hf O O Hf O Hf O Hf Hf O Hf O Hf Hf O O Hf O O O Hf O O O O O O Hf O O Hf O O Hf O O Hf O Hf O Hf O Hf Hf Hf O Hf O Hf O O O Hf O O O O O O O O O Hf O O Hf In O O In O O In O In In O O In O O O V V O O O O", "tags": "1110001110011001101110100001111000000010001001111010111100111110101110002211112111212211122112112221222112211121111121111221221112121211221111121111111111111111111111", "positions_angstrom": [[6.016, 0.101, 11.381], [1.785, 0.044, 10.751], [0.777, 6.721, 11.207], [5.177, 0.056, 7.143], [10.236, 8.836, 7.528], [8.065, 0.122, 8.842], [1.898, 2.63, 10.84], [4.011, 9.185, 10.528], [9.399, 1.49, 12.277], [1.141, 4.42, 7.922], [4.697, 5.555, 5.962], [1.996, 3.742, 17.05], [9.653, 0.814, 10.8], [2.021, 5.082, 5.557], [1.091, 3.98, 6.356], [1.264, 5.875, 12.484], [6.456, 0.663, 12.844], [6.965, 6.523, 7.105], [9.11, 10.087, 9.944], [4.852, 4.739, 9.758], [0.99, 6.06, 9.753], [5.476, 10.496, 8.706], [8.018, 6.834, 9.493], [4.266, 1.364, 6.743], [8.49, 2.088, 7.113], [3.159, 6.142, 6.088], [2.283, 10.496, 5.772], [4.924, 0.011, 10.204], [2.793, 4.716, 15.967], [3.973, 1.319, 10.201], [5.194, 6.064, 10.631], [9.384, 10.019, 6.732], [2.674, 8.983, 6.286], [4.204, 9.258, 6.863], [2.622, 1.268, 6.756], [8.585, 3.684, 6.769], [8.774, 4.814, 7.949], [2.877, 6.382, 7.675], [2.378, 1.316, 9.947], [6.706, 0.15, 6.536], [2.934, 7.616, 5.404], [1.292, 8.655, 7.117], [3.101, 1.494, 12.961], [8.154, 0.487, 7.264], [1.854, 2.555, 6.177], [8.402, 9.039, 10.938], [3.244, 4.699, 9.572], [8.044, 0.804, 12.91], [5.471, 3.479, 10.594], [9.471, 7.399, 7.336], [5.416, 3.5, 12.213], [7.084, 4.106, 6.178], [7.133, 7.137, 12.028], [2.488, 2.828, 12.386], [9.201, 3.069, 12.027], [5.905, 10.212, 14.071], [10.009, 3.853, 5.923], [5.543, 4.683, 8.326], [4.655, 6.862, 13.111], [9.683, 6.784, 11.5], [8.3, 7.445, 10.963], [4.526, 7.361, 19.413], [2.591, 9.259, 11.313], [2.164, 1.002, 8.315], [5.798, 6.26, 12.135], [2.068, 5.464, 8.738], [1.58, 3.621, 13.474], [3.808, 3.916, 12.49], [0.092, 1.177, 13.286], [8.352, 6.4, 7.968], [6.032, 5.204, 6.852], [10.206, 9.215, 9.109], [9.332, 3.32, 22.952], [1.827, 10.18, 22.333], [1.936, 1.69, 20.85], [0.021, 8.619, 20.259], [5.562, 8.346, 16.203], [6.702, 1.24, 17.528], [3.269, 8.581, 22.781], [9.423, 6.776, 18.802], [7.744, 4.222, 21.079], [2.163, 6.662, 16.791], [9.911, 8.664, 24.596], [5.833, 3.576, 21.696], [1.857, 1.586, 24.258], [3.038, 1.544, 22.595], [8.827, 8.732, 18.942], [4.91, 5.569, 21.553], [5.388, 1.578, 19.094], [4.086, 3.362, 22.747], [8.644, 1.401, 22.747], [0.508, 0.136, 20.573], [9.583, 0.108, 18.871], [6.768, 4.736, 23.492], [5.891, 0.16, 21.813], [6.56, 6.0, 19.345], [9.723, 7.014, 22.71], [7.17, 7.727, 24.523], [5.894, 6.6, 23.571], [1.582, 8.071, 11.04], [9.838, 10.155, 22.456], [1.462, 3.536, 22.458], [1.938, 8.632, 24.411], [6.714, 2.052, 22.635], [5.182, 9.788, 20.084], [0.584, 6.907, 24.171], [1.681, 6.796, 22.473], [4.67, 1.663, 21.069], [6.208, 7.736, 20.488], [2.531, 5.097, 20.732], [1.85, 5.011, 24.481], [2.284, 0.24, 16.994], [2.711, 3.822, 18.565], [8.893, 9.019, 16.869], [8.748, 1.893, 19.007], [9.575, 1.642, 20.938], [8.677, 5.224, 22.712], [6.853, 8.313, 18.502], [1.225, 3.493, 20.269], [7.352, 6.268, 16.722], [0.964, 6.865, 20.453], [2.981, 5.157, 22.772], [0.469, 3.369, 24.152], [2.064, 6.642, 18.84], [8.34, 8.524, 23.118], [9.853, 1.404, 24.44], [3.457, 9.045, 19.166], [10.262, 5.103, 20.689], [5.289, 3.596, 19.573], [7.337, 10.317, 23.116], [4.167, 5.319, 19.39], [9.874, 5.194, 24.492], [1.792, 10.314, 18.97], [5.354, 8.372, 22.334], [7.369, 6.827, 22.05], [2.821, 8.587, 17.296], [3.899, 6.747, 23.833], [4.265, 0.005, 23.019], [2.666, 8.33, 20.879], [2.871, 7.164, 14.977], [8.374, 5.177, 19.45], [7.806, 8.991, 20.796], [4.136, 0.4, 17.973], [0.645, 10.254, 24.046], [1.777, 0.306, 13.907], [5.845, 2.178, 12.979], [9.002, 4.997, 14.604], [9.372, 5.354, 16.487], [1.913, 2.184, 16.631], [0.116, 2.644, 18.916], [4.28, 8.588, 14.332], [3.579, 10.412, 15.42], [10.168, 4.439, 13.125], [5.664, 0.038, 16.2], [9.471, 8.574, 14.24], [4.656, 5.975, 17.405], [2.911, 5.454, 13.812], [0.858, 10.022, 15.691], [2.811, 9.268, 12.921], [7.085, 1.337, 20.123], [6.064, 7.069, 17.368], [10.087, 8.717, 15.69], [0.282, 7.142, 16.212], [8.412, 3.802, 18.088], [6.201, 4.799, 12.748], [0.729, 4.774, 17.229]]}, "structure_after_r2SCAN": {"cell_angstrom": [10.5, 10.5, 30.0], "elements": "O O Si Si Si O O O Si O O Si O O Si O Si O Si Si O O O O O Si O Si O O O O Si O Si Si O O Si O O O O Si O O O O O O Si O O Si O O O O O O Si O Si O Si Si O O O Si Si O O O O O O O Hf O O Hf O Hf O Hf Hf O Hf O Hf Hf O O Hf O O O Hf O O O O O O Hf O O Hf O O Hf O O Hf O Hf O Hf O Hf Hf Hf O Hf O Hf O O O Hf O O O O O O O O O Hf O O Hf In O O In O O In O In In O O In O O O V V O O O O", "tags": "1110001110011001101110100001111000000010001001111010111100111110101110002211112111212211122112112221222112211121111121111221221112121211221111121111111111111111111111", "positions_angstrom": [[5.979, 0.087, 11.37], [1.75, 0.059, 10.725], [0.749, 6.721, 11.181], [5.177, 0.056, 7.143], [10.236, 8.836, 7.528], [8.065, 0.122, 8.842], [1.878, 2.652, 10.794], [3.967, 9.188, 10.483], [9.337, 1.496, 12.254], [1.141, 4.42, 7.922], [4.697, 5.555, 5.962], [1.824, 3.789, 16.925], [9.639, 0.797, 10.803], [2.021, 5.082, 5.557], [1.091, 3.98, 6.356], [1.239, 5.874, 12.452], [6.406, 0.663, 12.827], [6.965, 6.523, 7.105], [9.1, 10.076, 9.941], [4.848, 4.743, 9.754], [0.977, 6.061, 9.733], [5.476, 10.496, 8.706], [7.998, 6.826, 9.486], [4.266, 1.364, 6.743], [8.49, 2.088, 7.113], [3.159, 6.142, 6.088], [2.283, 10.496, 5.772], [4.897, 0.009, 10.191], [2.676, 4.755, 15.885], [3.956, 1.322, 10.192], [5.181, 6.064, 10.635], [9.384, 10.019, 6.732], [2.674, 8.983, 6.286], [4.204, 9.258, 6.863], [2.622, 1.268, 6.756], [8.585, 3.684, 6.769], [8.774, 4.814, 7.949], [2.877, 6.382, 7.675], [2.363, 1.328, 9.933], [6.706, 0.15, 6.536], [2.934, 7.616, 5.404], [1.292, 8.655, 7.117], [3.075, 1.505, 12.895], [8.154, 0.487, 7.264], [1.854, 2.555, 6.177], [8.371, 9.033, 10.92], [3.239, 4.701, 9.572], [7.996, 0.795, 12.887], [5.463, 3.481, 10.585], [9.471, 7.399, 7.336], [5.398, 3.505, 12.202], [7.084, 4.106, 6.178], [7.108, 7.14, 12.02], [2.471, 2.847, 12.335], [9.121, 3.069, 11.974], [5.812, 10.235, 14.043], [10.009, 3.853, 5.923], [5.543, 4.683, 8.326], [4.629, 6.858, 13.112], [9.66, 6.789, 11.474], [8.272, 7.441, 10.954], [4.304, 7.414, 19.307], [2.547, 9.264, 11.267], [2.164, 1.002, 8.315], [5.779, 6.263, 12.141], [2.068, 5.464, 8.738], [1.547, 3.616, 13.421], [3.788, 3.924, 12.46], [0.034, 1.234, 13.274], [8.352, 6.4, 7.968], [6.032, 5.204, 6.852], [10.206, 9.215, 9.109], [9.116, 3.384, 22.834], [1.611, 10.244, 22.216], [1.705, 1.762, 20.735], [-0.182, 8.678, 20.113], [5.359, 8.409, 16.142], [6.526, 1.319, 17.458], [3.053, 8.645, 22.664], [9.186, 6.837, 18.609], [7.536, 4.295, 20.952], [1.935, 6.726, 16.658], [9.695, 8.728, 24.479], [5.63, 3.638, 21.6], [1.641, 1.649, 24.141], [2.822, 1.608, 22.478], [8.619, 8.793, 18.811], [4.71, 5.635, 21.444], [5.18, 1.632, 18.998], [3.87, 3.426, 22.63], [8.428, 1.465, 22.63], [0.295, 0.204, 20.454], [9.369, 0.183, 18.756], [6.552, 4.8, 23.375], [5.676, 0.226, 21.713], [6.345, 6.069, 19.209], [9.507, 7.078, 22.593], [6.954, 7.791, 24.406], [5.678, 6.664, 23.454], [1.55, 8.071, 11.003], [9.622, 10.219, 22.339], [1.246, 3.6, 22.341], [1.722, 8.696, 24.294], [6.494, 2.113, 22.54], [4.987, 9.852, 19.976], [0.368, 6.971, 24.054], [1.465, 6.86, 22.356], [4.45, 1.717, 20.961], [5.992, 7.795, 20.378], [2.318, 5.175, 20.616], [1.634, 5.075, 24.364], [2.073, 0.276, 16.904], [2.499, 3.883, 18.456], [8.679, 9.097, 16.744], [8.524, 1.957, 18.894], [9.371, 1.719, 20.822], [8.461, 5.288, 22.595], [6.638, 8.374, 18.393], [1.004, 3.567, 20.15], [7.142, 6.323, 16.582], [0.786, 6.941, 20.337], [2.765, 5.221, 22.655], [0.253, 3.433, 24.035], [1.84, 6.677, 18.705], [8.124, 8.587, 23.001], [9.637, 1.468, 24.322], [3.27, 9.103, 19.05], [10.046, 5.193, 20.552], [5.081, 3.649, 19.48], [7.121, 10.381, 22.998], [3.961, 5.369, 19.278], [9.658, 5.258, 24.375], [1.6, 10.374, 18.873], [5.138, 8.436, 22.217], [7.148, 6.893, 21.938], [2.603, 8.636, 17.201], [3.683, 6.811, 23.716], [4.049, 0.068, 22.902], [2.462, 8.388, 20.761], [2.724, 7.198, 14.889], [8.165, 5.249, 19.33], [7.614, 9.024, 20.675], [3.948, 0.434, 17.864], [0.429, 10.318, 23.928], [1.728, 0.346, 13.845], [5.814, 2.182, 12.964], [8.939, 5.006, 14.506], [9.158, 5.423, 16.406], [1.745, 2.228, 16.514], [-0.1, 2.72, 18.796], [4.17, 8.596, 14.285], [3.396, 10.45, 15.345], [10.133, 4.407, 13.072], [5.486, 0.091, 16.14], [9.219, 8.706, 14.111], [4.484, 6.008, 17.311], [2.863, 5.451, 13.779], [0.668, 10.063, 15.583], [2.752, 9.288, 12.87], [6.872, 1.407, 20.041], [5.87, 7.106, 17.276], [9.863, 8.806, 15.552], [0.071, 7.23, 16.045], [8.2, 3.889, 17.964], [6.178, 4.8, 12.749], [0.551, 4.822, 17.038]]}, "run_times": ["melt and quench of 2 cells with the learned potential PET-MAD, 64 runs (166 atoms): 2,128 to 5,548 s each on 4 vCPUs (AMD EPYC, Intel Xeon).", "r²SCAN relaxation, 127 runs (166 atoms): 118 to 1,987 s each on 16 vCPUs (AMD EPYC, Intel Xeon).", "HSE06 single point, 4 runs (166 atoms): 522 to 996 s each on 16 vCPUs (AMD EPYC, Intel Xeon)."]}